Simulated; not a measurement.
{"formula": "HfCuAu", "space_group": "P4/mmm", "property": "Bader charges", "method": {"name": "r²SCAN, with Bader's analysis of the density", "program": "our DFT code", "known_error": "In our tests on over 100 crystals, our DFT code's and VASP's mean charges of an element differed by 0.01 e in the median, and by about 0.3 e at most, in perchlorates, where our DFT code's match a calculation with all the electrons."}, "notes": ["Sites are numbered by element in the order of the structure's list, and are given only where an element's atoms differ by 0.05 e or more.", "A Bader charge is not an oxidation state: in a salt it's usually smaller, and in an alloy it also counts how the atoms share the space.", "Our own script averages the atoms' charges, and gives any maximum of the density on a bond between two like atoms of a non-metal or metalloid to those atoms.", "Electrons between the atoms, as in an electride, count as an atom's unless the density has a maximum there.", "The values leave out spin–orbit coupling."], "caution": "The crystal's structure or ground state is in some doubt; see the notes after the results.", "structure": {"cell": {"a": 3.404, "c": 8.638}, "sites": [["Hf", "1a", 0, 0, 0], ["Hf", "1d", 0.5, 0.5, 0.5], ["Cu", "2g", 0, 0, 0.3375], ["Au", "2h", 0.5, 0.5, 0.1804]], "relaxed_in": "r²SCAN", "starting_structure": "a calculated one from the Open Quantum Materials Database"}, "values": {"mean_charges_e": {"Hf": 1.65, "Cu": -0.46, "Au": -1.18}, "charges_of_unlike_sites_e": {"Hf1": 1.77, "Hf2": 1.52}, "mean_basin_volumes_Å3": {"Hf": 13.7, "Cu": 14.7, "Au": 21.6}}, "ground_state": {"method": "r²SCAN", "program": "our DFT code", "energy_above_hull_meV_per_atom": 66, "magnetic_order": "ferrimagnetic", "kind_of_order_is_decided_in_this_method": false}, "notes_on_the_results": {"notes": ["The remaining notes are on the crystal's structure and ground state.", "The magnetic order is undecided, since a rougher run with opposed spins, which are slight within the atomic spheres, ended near or below parallel spins and wasn't followed up. DFT often gives a metal weak moments that the real one lacks, so this one's may not be real."]}, "run_times": {"this_property": ["Our DFT code, r²SCAN single point with Bader charges (6 atoms, 800 k-points, spin-polarised): 85 s on 4 vCPUs (AMD EPYC)."]}}